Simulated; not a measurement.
{"formula": "Sc5SiS5", "space_group": "C2/m", "property": "surface energy and work function", "of": {"face": "(0 1 0)", "termination": "Sc5SiS5, with Sc5SiS5 at 2.62 Å beneath it as cut"}, "method": {"name": "r²SCAN on a slab", "program": "dft", "known_error": "In our r²SCAN tests, work functions were 0.2 eV too low on average and up to 0.7 (37 faces of 16 crystals), and five elements' mean surface energies within 21% of measurement; compounds' are untested."}, "notes": ["The surface stress is rough: in our test on one face of a metal, it went from 0.8 to 1.9 N/m with the mesh and the thickness.", "The cut breaks 9.6 Sc–S (2.62 to 2.63 Å) and 2.4 Sc–Si (2.62 Å) bonds per nm², for the two new faces together.", "The slab is bare and stoichiometric. A learned potential (PET-OMat) chose its cut and starting positions, from which r²SCAN relaxed it. A reconstruction may have been missed, and no other thickness was tried."], "values": {"surface_energy_J_per_m2": 0.63, "work_function_eV": 3.8, "tensile_surface_stress_averaged_over_directions_N_per_m": 1.3, "outer_atoms_move_out_from_slab_middle_A": {"Sc": -0.14, "S": {"least": 0.04, "greatest": 0.24}, "Si": 0.2}}, "structure": {"cell": {"a": 11.765, "b": 5.243, "c": 7.428, "beta": 108.39}, "sites": [["Sc", "2a", 0, 0, 0], ["Sc", "4i", 0.3349, 0, 0.6634], ["Sc", "4i", 0.3391, 0, 0.1754], ["Si", "2b", 0, 0.5, 0], ["S", "2d", 0, 0.5, 0.5], ["S", "4i", 0.1705, 0, 0.3333], ["S", "4i", 0.172, 0, 0.8406]], "relaxed_in": "r²SCAN", "starting_structure": "a guess, made by putting other elements into a known structure and scaling its cell", "slab": {"atoms": 44, "thickness_A": 10.5, "surface_cell": {"a": 7.43, "b": 11.76, "gamma": 71.6}}}, "ground_state": {"method": "r²SCAN", "program": "dft", "energy_above_hull_meV_per_atom": 31, "magnetic_order": "none"}, "run_times": {"this_property": ["The learned potential PET-OMat, first guess at the structure, which DFT may not use (11 atoms): 9 s on 4 vCPUs (Intel Xeon).", "The learned potential PET-OMat, screening and relaxations of candidate slabs, 3 runs (at most 112 atoms): from 18 s (1 face) to 2.7 min (16 faces) on 16 vCPUs, summing to 3.6 min.", "r²SCAN relaxation in a fixed cell, 4 runs (cell with vacuum): from 20 s (22 atoms, 49 k-points, 4 steps) to 58 s (44 atoms, 24 k-points, 5 steps) on 16 vCPUs (AMD EPYC), summing to 2.4 min.", "r²SCAN single point, 8 runs: from 20 s (11 atoms, 1,210 k-points) to 1.8 min (44 atoms, 40 k-points, cell with vacuum) on 16 vCPUs, summing to 6.2 min.", "Together these used 3.2 vCPU-hours.", "These runs were for 4 cuts of its faces together."]}}